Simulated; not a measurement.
{"formula": "C30H28CuN8O6S2", "space_group": "P-1", "property": "magnetic ground state among collinear orders", "method": {"name": "r²SCAN+rVV10", "program": "dft", "known_error": "On insulators without a U in our tests, it told rightly whether a magnet has a net moment or is an antiferromagnet in 124 of 135, missed measured ordered moments by 0.4 μB on average, and gave an order to 9 of 22 that really have none. Its competing phases and elements may have used any of our builds. Put on one zero, their energies agreed within 0.13 meV per atom in nine of ten, but about one magnetic run in fifty ended in another state."}, "notes": ["The moments are spins alone, and a site's is that within a sphere whose radius is about 0.4 of its atom's shortest bond.", "A label such as N1 counts that element's sites, in the structure's order.", "Without a U, the gap in r²SCAN+rVV10 of a compound with moments on an open d shell can be several times too narrow."], "caution": "Some of these results are doubtful; see the notes after them.", "structure": {"cell": {"a": 7.052, "b": 9.852, "c": 12.492, "alpha": 101.95, "beta": 106.86, "gamma": 106.79}, "sites": [["Cu", "1a", 0, 0, 0], ["C", "2i", 0.0098, 0.9836, 0.2335], ["C", "2i", 0.0237, 0.3352, 0.5238], ["C", "2i", 0.0128, 0.6548, 0.1295], ["C", "2i", 0.0373, 0.5014, 0.9487], ["C", "2i", 0.071, 0.0528, 0.683], ["C", "2i", 0.0761, 0.7057, 0.7173], ["C", "2i", 0.1357, 0.3561, 0.3612], ["C", "2i", 0.1854, 0.3757, 0.4812], ["C", "2i", 0.1862, 0.729, 0.5566], ["C", "2i", 0.2398, 0.7507, 0.6767], ["C", "2i", 0.2903, 0.106, 0.7118], ["C", "2i", 0.3283, 0.0814, 0.9028], ["C", "2i", 0.3435, 0.3121, 0.1403], ["C", "2i", 0.3405, 0.8318, 0.1316], ["C", "2i", 0.4219, 0.1178, 0.8237], ["O", "2i", 0.2468, 0.8726, 0.0516], ["O", "2i", 0.3205, 0.7129, 0.4089], ["O", "2i", 0.47, 0.1304, 0.4181], ["N", "2i", 0.118, 0.0339, 0.8753], ["N", "2i", 0.2236, 0.1876, 0.1125], ["N", "2i", 0.2414, 0.7406, 0.1808], ["N", "2i", 0.3571, 0.7737, 0.5131], ["H", "2i", 0.0393, 0.9622, 0.4035], ["H", "2i", 0.0375, 0.4386, 0.1037], ["H", "2i", 0.0459, 0.3509, 0.7991], ["H", "2i", 0.0586, 0.3533, 0.617], ["H", "2i", 0.0629, 0.2854, 0.922], ["H", "2i", 0.1139, 0.7207, 0.8105], ["H", "2i", 0.1793, 0.0274, 0.2525], ["H", "2i", 0.2103, 0.5605, 0.9808], ["H", "2i", 0.2624, 0.3898, 0.3284], ["H", "2i", 0.35, 0.4235, 0.5428], ["H", "2i", 0.3299, 0.7018, 0.2368], ["H", "2i", 0.3572, 0.1341, 0.6474], ["H", "2i", 0.4058, 0.7996, 0.7356], ["H", "2i", 0.4254, 0.0918, 0.9909], ["S", "2i", 0.4884, 0.5182, 0.8176]], "relaxed_in": "r²SCAN+rVV10", "starting_structure": "a measured one from the Crystallography Open Database"}, "values": {"magnetic_order": "ferromagnetic", "kind_of_order_is_decided_in_this_method": false, "net_moment_μB_per_formula_unit": 1.0, "magnetisation_T": 0.015, "site_moments_μB": {"Cu": 0.67, "N1": 0.06}}, "ground_state": {"method": "r²SCAN+rVV10", "program": "dft", "energy_above_hull_meV_per_atom": 301}, "notes_on_the_results": {"notes": ["The crystal's relaxation moved far from the starting structure.", "Its volume ends 7% smaller than in the measured structure from which it began. The calculation leaves out thermal and zero-point expansion.", "The magnetic order is undecided, since the lowest states are too close to rank with confidence. One of them has opposed spins and no net moment, and the values are for another. The spins lie 7.1 Å or more apart and hardly couple, so they would be paramagnetic at all but the lowest temperatures.", "This is the lowest state found from nine collinear starts. With the full k-points, and relaxed only where that promised a gain, the best other state, in which the share of Cu–Cu pairs that are opposed is none at 7.05 Å, all at 9.85 Å and all at 12.44 Å, lies within 0.1 meV per Cu of it."]}}